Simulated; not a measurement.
{"formula": "Rb2ZnCl4", "space_group": "Pnma", "property": "dielectric response", "method": {"name": "r²SCAN perturbation theory for the field, and r²SCAN+rVV10 finite displacements for the vibrations, at 0 K", "program": "dft", "known_error": "In our tests against measurements, in r²SCAN, electronic permittivities of main-group and closed-shell compounds were typically 4% too high (65 crystals), and static ones under 20 were 4% off (85, mostly measured at room temperature)."}, "notes": ["The indices and the reflectance, at normal incidence, hold well below the gap and above the vibrations, and the polarisability is by Clausius and Mossotti's relation. A single permittivity is a mean over directions, and the single index and the reflectance follow from the mean electronic permittivity. The principal indices are listed lowest first, and the birefringence is their spread.", "Tensors have x along a and y in the plane of a and b, and a Born tensor is that of the atom at its site's listed position, with a row for each direction of the field. An element's sites are numbered in the structure's order.", "The listed frequencies are harmonic, at Γ and transverse, with each degenerate set given once. Stability away from Γ wasn't calculated.", "The remaining notes are on the crystal's structure and ground state.", "The gap of a halide in r²SCAN+rVV10 is typically 25 to 35% too narrow, by our tests."], "caution": "Some of these results are doubtful; see the notes after them.", "values": {"static_permittivity": 8.36, "electronic_permittivity": 2.55, "ionic_permittivity": 5.81, "refractive_index": 1.6, "principal_refractive_indices": [1.586, 1.597, 1.609], "birefringence": 0.022, "reflectance_below_the_gap": 0.053, "electronic_polarisability_Å3_per_formula_unit": 16.7, "static_permittivity_tensor": [[5.4, 0, 0], [0, 11.9, 0], [0, 0, 7.77]], "electronic_permittivity_tensor": [[2.59, 0, 0], [0, 2.55, 0], [0, 0, 2.52]], "born_charges_e": [{"site": "Rb1", "mean": 1.24, "tensor": [[1.26, 0, 0.01], [0, 1.18, 0], [-0.01, 0, 1.28]]}, {"site": "Rb2", "mean": 1.24, "tensor": [[1.35, 0, -0.01], [0, 1.22, 0], [0, 0, 1.16]]}, {"site": "Zn", "mean": 1.79, "tensor": [[1.87, 0, 0.02], [0, 1.81, 0], [0.03, 0, 1.69]]}, {"site": "Cl1", "mean": -1.06, "tensor": [[-1.53, 0, 0.01], [0, -0.81, 0], [0.01, 0, -0.82]]}, {"site": "Cl2", "mean": -1.08, "tensor": [[-0.95, 0, -0.19], [0, -0.86, 0], [-0.21, 0, -1.42]]}, {"site": "Cl3", "mean": -1.07, "tensor": [[-0.99, 0.14, 0.11], [0.2, -1.27, -0.27], [0.09, -0.25, -0.95]]}], "infrared_active_frequencies_cm-1": [25, 28, 31, 42, 50, 54, 62, 72, 78, 79, 82, 89, 91, 95, 102, 104, 110, 123, 124, 124, 130, 139, 148, 149, 289, 293, 297, 302, 307, 316, 317], "permittivity_that_each_adds": [1.59, 0.38, 0.15, 0.63, 0.92, 0.04, 0.01, 0.07, 0.26, 0.16, 0.05, 0.07, 0.09, 0.04, 0.19, 0.18, 0.05, 0.17, 0.02, 0.15, 0.02, 0.11, 0.16, 0.0, 0.07, 0.02, 0.11, 0.03, 0.08, 0.0, 0.01], "other_optical_frequencies_cm-1": [9, 20, 25, 27, 30, 35, 36, 37, 41, 50, 51, 52, 53, 58, 58, 60, 62, 66, 67, 73, 73, 74, 75, 80, 86, 90, 94, 102, 107, 107, 114, 119, 125, 125, 126, 128, 128, 134, 137, 151, 154, 283, 289, 297, 297, 297, 297, 298, 317, 320], "highest_polar_longitudinal_frequency_cm-1": 328}, "structure": {"cell": {"a": 9.23, "b": 7.092, "c": 12.513}, "sites": [["Rb", "4c", 0.0201, 0.25, 0.1743], ["Rb", "4c", 0.3726, 0.25, 0.9128], ["Zn", "4c", 0.2737, 0.25, 0.5763], ["Cl", "4c", 0.0161, 0.25, 0.9088], ["Cl", "4c", 0.1853, 0.25, 0.4074], ["Cl", "8d", 0.1757, 0.506, 0.6541]], "relaxed_in": "r²SCAN+rVV10", "starting_structure": "a calculated one from the Materials Project"}, "ground_state": {"method": "r²SCAN+rVV10", "program": "dft", "energy_above_hull_meV_per_atom": 0, "magnetic_order": "none"}, "notes_on_the_results": {"notes": ["Of the 5.81 that the ions add to the mean permittivity, 1.59 comes from the vibration at 25 cm⁻¹ (kinetic energy 89% Cl), 0.92 from that at 50 cm⁻¹ (69% Cl and 27% Rb) and 0.63 from that at 42 cm⁻¹ (77% Rb and 16% Cl). The polar vibrations' mean frequency, weighted by what each adds and taken over inverse squares, is 38 cm⁻¹.", "The lowest optical vibration's kinetic energy is 96% Cl, and the highest one's 74% Cl and 25% Zn.", "The lowest frequency is too near zero to tell whether the crystal would distort, since for such a vibration a real one under 20 cm⁻¹ can't be told from an imaginary one.", "The structure's symmetry forbids piezoelectricity."]}, "run_times": {"this_property": ["r²SCAN+rVV10 finite-difference Γ-point phonons with their ground state (28 atoms, 12 k-points): 2.4 min on 16 vCPUs (AMD EPYC).", "r²SCAN DFPT permittivity and Born charges with their ground state (28 atoms, 12 k-points, further k-points of its own for the field's response): 52 s on 16 vCPUs (AMD EPYC).", "Together these used 52 vCPU-minutes."]}}